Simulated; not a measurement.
{"formula": "InCl", "space_group": "P2_13", "property": "relaxed structure and ground state", "method": {"name": "optB88-vdW", "program": "VASP 6.6.1", "in_general": "The crystal is relaxed with density functional theory in VASP, a plane-wave PAW code, using optB88-vdW, a nonlocal van der Waals functional, with spin. DFT starts from a learned potential's guess (PET-MAD or PET-OMat) where that lies near the starting structure, and from the starting structure too where the guess goes far. A few collinear magnetic orders are tried wherever a moment survives, and the relaxation keeps the starting symmetry unless such an order lowers it. All this is at 0 K, for perfectly ordered crystals, without zero-point energy, spin–orbit coupling or a Hubbard U. VASP gives the energies, forces and stresses, and our own optimiser moves the atoms and the cell, with the stress corrected for the finite cutoff."}, "values": {"volume_Å3_per_atom": 29.64, "density_g_per_cm3": 4.21, "formation_energy_eV_per_atom": -1.053, "band_gap_eV": 2.18, "least_direct_gap_eV": 2.18, "magnetic_order": "none"}, "structure": {"cell": {"a": 12.379}, "sites": [["In", "4a", 0.0305, 0.0305, 0.0305], ["In", "4a", 0.4682, 0.4682, 0.4682], ["In", "12b", 0.0292, 0.7529, 0.7785], ["In", "12b", 0.0281, 0.7494, 0.2795], ["Cl", "4a", 0.2075, 0.2075, 0.2075], ["Cl", "4a", 0.7967, 0.7967, 0.7967], ["Cl", "12b", 0.0005, 0.298, 0.9508], ["Cl", "12b", 0.0095, 0.2985, 0.4472]], "relaxed_in": "optB88-vdW", "starting_structure": "a measured one from the Crystallography Open Database", "before_relaxation": {"space_group": "P2_13", "cell": {"a": 12.368}, "sites": [["In", "4a", 0.032, 0.032, 0.032], ["In", "4a", 0.469, 0.469, 0.469], ["In", "12b", 0.028, 0.752, 0.778], ["In", "12b", 0.0292, 0.7487, 0.2788], ["Cl", "4a", 0.2029, 0.2029, 0.2029], ["Cl", "4a", 0.7983, 0.7983, 0.7983], ["Cl", "12b", 0.004, 0.304, 0.9472], ["Cl", "12b", 0.0097, 0.3025, 0.45]]}}, "measured": ["Measured at an unlisted temperature: a = 12.368 Å (Acta Crystallographica 20, 905, 1966; COD 2310999). The relaxed volume is 0.3% larger. In the measured cell, the relaxed fractional coordinates put every atom within 0.10 Å of its measured place."], "notes_on_the_results": {"notes": ["Relaxed InCl: space group P2_13, 64 atoms in the primitive cell, 29.64 Å³ per atom, 4.21 g/cm³", "Neighbours: In1, In2 and In3 have 6 Cl (3 at 2.92 to 2.97 and 3 at 3.41 to 3.53 Å) and 3 In at 3.61 to 3.67 Å [more Cl from 3.80 Å]. In4 has 6 Cl at 2.91 to 3.50 Å and 3 In at 3.66 Å. Cl1 has 6 In (3 at 2.97 and 3 at 3.41 Å). Cl2 and Cl4 have 6 In (3 at 2.91 to 2.97 and 3 at 3.48 to 3.53 Å). Cl3 has 6 In at 2.92 to 3.47 Å.", "Formation energy: −1.053 eV per atom, from tetragonal In (space group I4/mmm) and Cl₂ molecules.", "Magnetism: no moments survive from a start with parallel spins.", "Band gap (optB88-vdW): 2.18 eV, direct, at a point near k = (0.17, 0, 0.14). Here k is in the reciprocal axes of the conventional cell."]}, "run_times": {"this_calculation": ["The learned potential PET-MAD, first guess at the structure, which DFT may not use (64 atoms): 14 s on 4 vCPUs (AMD EPYC).", "VASP, optB88-vdW single point (64 atoms, 4 k-points, spin-polarised, light settings): 15 min on 32 vCPUs (Intel Xeon).", "The learned potential PET-OMat, finite-difference Hessian to precondition DFT's relaxation, 2 runs (64 atoms): 17 to 18 s each on 4 vCPUs (AMD EPYC).", "VASP, optB88-vdW relaxation, 2 runs (64 atoms): 72 min (4 k-points, 6 steps) and 88 min (3×3×3 k-mesh, 5 steps) on 32 vCPUs (Intel Xeon).", "VASP, optB88-vdW single point with band energies (64 atoms, 2×2×2 k-mesh, bands at 51 k-points): 4.0 h on 32 vCPUs (Intel Xeon).", "Together these used 220 vCPU-hours."]}}